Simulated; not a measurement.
{"film": "amorphous InGaZnO₄ of low density (5.53 g/cm³)", "defect": "one added H", "method": "Plane-wave PAW DFT in VASP 6.6.1, with the potentials In_d, Ga_d_GW, Zn, O and H, at 450 eV, in a periodic amorphous cell of about 72 metal atoms, made self-consistent at the one k-point (¼, ¼, ¼). Each run begins with a rough one in PBEsol, which in a charged cell gives a BRMIX warning, as it starts from neutral atoms. Every run is a single point at a structure that r²SCAN relaxed in our DFT code, in a cell that a learned potential had quenched. A defect's structure is a minimum from a search about one site. It needn't be the lowest there, nor its charge the stable one. The cell has one defect for about 100 O, and a uniform background cancels any charge. Its O are matched to the perfect film's by the least movement, which also names any vacant site, and a distance from the defect is from the nearest of that site and its H. r²SCAN and LAK are meta-GGAs, and HSE06 is a screened hybrid. A quadrupole coupling, as NMR sees it, is C_Q = eQV_zz/h, where V_zz is the largest principal value in size of the electric field gradient at the nucleus, with the atoms at rest and no spin. η is that tensor's asymmetry, from 0 to 1, and near 1 the sign of C_Q means little. Q is 2.85783 for ²H, −25.58 for ¹⁷O, 772 for ¹¹⁵In, 107 for ⁷¹Ga and 122 for ⁶⁷Zn, in mb (Pyykkö, Mol. Phys. 116, 1328, 2018), the last good to 8%. The cores are frozen, so their polarisation is left out. The atoms described are any H, any hydroxyl's O, the nearest metal to any H on metal and, where electrons are trapped, the nearby metal or pair of metals whose spheres gain most s electrons in r²SCAN. Beside an H, those must also match the metals that hold the electrons in our DFT code. If that leaves no O or no metal, the most changed one is added, which is that within 4 Å whose 1s level the defect moves most, up or down. In, Ga and Zn count as bonded to O within 2.65, 2.35 and 2.5 Å, and to H within 2.45, 2.2 and 2.25, and H to O within 1.3.", "film's_making": "The film is modelled by 8 cubic, periodic and stoichiometric cells of 168 atoms, with no surface and no hydrogen of their own. A learned potential cooled each from a melt, at 10 K/ps from 1,900 to 700 K, in a swollen box that it then released, which left it less dense, with wider voids. r²SCAN relaxed the cells to zero pressure, though a cube keeps a shear stress of about 1 GPa, and aged them: it put a vacancy (neutral, and +2) or a proton at each O, or a hydride beside each metal atom, relaxed, undid that and relaxed again, and kept any form that was over 0.04 eV lower with no O–O or metal–metal bond. A wider search can still find lower ones. A sputtered or ALD film isn't made so, and its structure may differ.", "known_errors": "Against PySCF's r²SCAN with all electrons in 11 small molecules, the gradients at In, Ga and Zn were on average 10 to 12% too small with the usual potentials, and 2 to 4% with semicore ones, which free the next s and p shells. With either they were about 4% too small at O, and 3% too large at H. In four cells of amorphous InGaZnO₄, semicore potentials raised In's by 10%, Ga's by 9% and Zn's by 4%. No value here is corrected for that. In five defects' cells with the usual potentials, a cutoff of 600 eV or four k-points moved an element's in r²SCAN by under 1% on average. No larger cell was tried, and no second code has repeated a film.", "lab_check": "Against seven measured couplings of Zn, Ga and O in crystalline oxides and hydroxides, r²SCAN's median miss was 20%, which misses our bar of 15%, LAK's 20% and HSE06's 18%. r²SCAN's were 20 to 26% too small at three Ga, 43% at the one Zn, and up to 17% too large at three O. With semicore potentials, which we tried afterwards, its median miss was 18%. We found none at In or H, or in a film.", "series": "Quadrupole couplings: added H atoms in amorphous InGaZnO₄ of low density (5.53 g/cm³)", "cell": {"name": "cell 5, site 101", "atoms_with_no_defect": "In24 Ga24 Zn24 O96", "side_Å": 13.09, "film's_density_g/cm³": 5.53}, "charge": "−1", "hydrogen_is": "H on metal", "atoms_within_4_Å_of_the_defect_or_described_below,_by_their_numbers_in_this_cell,_xyz_in_Å": "H 168: 0.00 0.00 0.00; Ga 41: -0.09 -1.02 1.15; O 89: -0.09 2.36 0.82; Ga 42: 0.50 2.29 -0.98; Ga 28: -1.71 0.10 -1.95; O 164: -1.19 1.84 -1.63; O 130: 0.55 -2.65 0.39; O 94: 1.81 1.33 -1.73; O 114: -1.55 -0.92 2.24; O 118: -0.55 -1.22 -2.57; O 162: -2.85 -0.64 -0.66; O 82: 1.45 -1.23 2.33; Zn 66: 0.14 -2.79 -1.52; Ga 31: 2.29 -2.25 1.00; Zn 61: -3.15 -0.13 1.26; Zn 65: -1.96 2.85 0.84; Ga 46: 0.52 2.68 2.49; O 134: 3.41 -1.53 -0.19; O 101: 0.01 1.38 3.67; O 72: 2.27 2.03 2.58", "about_this_form": ["A wider search in r²SCAN has since found a lower form at this site and charge.", "This form came from a search for H on metal, which usually isn't the lowest at this charge: in r²SCAN a hydroxyl beside a metal–metal bond is often lower.", "The film doesn't go back once this defect is undone, so its changes include a lasting rearrangement."], "nuclei": [{"nucleus": "²H of atom 168", "is": "an H on metal", "neighbours_(and_how_many_O_each_metal_has)": "Ga at 1.54 Å (3 O); nearest O at 2.50 and 2.73 Å", "C_Q_MHz": {"r²SCAN": 0.086, "LAK": 0.09, "HSE06": 0.087}, "η": {"r²SCAN": 0.08, "LAK": 0.07, "HSE06": 0.08}}, {"nucleus": "¹⁷O of atom 101", "is": "the most changed O within 4 Å", "neighbours_(and_how_many_O_each_metal_has)": "Ga at 1.83 Å (4 O), In at 2.03 Å (6 O), In at 2.13 Å (5 O)", "from_the_defect_Å": 3.92, "in_the_perfect_film": "Ga at 1.89 Å (4 O), Ga at 1.93 Å (4 O), In at 2.13 Å (6 O), In at 2.39 Å (5 O)", "moved_from_there_Å": 0.83, "in_the_perfect_film_in_r²SCAN": {"C_Q_MHz": 3.24, "η": 0.28}, "C_Q_MHz": {"r²SCAN": 4.4, "LAK": 4.01, "HSE06": 4.67}, "η": {"r²SCAN": 0.49, "LAK": 0.47, "HSE06": 0.5}}, {"nucleus": "⁷¹Ga of atom 41", "is": "the nearest metal to an H on metal", "neighbours": "O at 1.83, 1.91 and 1.95 Å; H at 1.54 Å; nearest metal Ga at 2.68 Å", "from_the_defect_Å": 1.54, "in_the_perfect_film": "O at 1.79, 1.80, 1.89 and 1.93 Å; nearest metal In at 3.04 Å", "moved_from_there_Å": 0.76, "in_the_perfect_film_in_r²SCAN": {"C_Q_MHz": 25.7, "η": 0.8}, "C_Q_MHz": {"r²SCAN": 34.0, "LAK": 34.0, "HSE06": 34.8}, "η": {"r²SCAN": 0.68, "LAK": 0.68, "HSE06": 0.67}}], "other_atoms_within_4_Å": {"columns": "the atom (and its neighbours), its distance from the defect in Å, C_Q in MHz in the perfect film in r²SCAN, the same here in r²SCAN, LAK and HSE06, and η here in r²SCAN", "rows": ["O 89 (Ga2Zn) 2.50 5.28 5.59 5.28 5.74 0.65", "Ga 42 (4 O) 2.54 -26.6 -19.4 -19.4 -20.4 0.91", "Ga 28 (4 O) 2.60 -5.4 -9.7 -9.7 -9.9 0.41", "O 164 (Ga2Zn) 2.73 4.54 5.28 4.86 5.46 0.41", "O 130 (Ga2Zn, was GaZn3) 2.73 3.80 2.63 2.40 2.81 0.41", "O 94 (Ga2) 2.83 -6.65 -6.71 -6.26 -6.96 0.37", "O 114 (In2GaZn) 2.87 2.78 -2.14 -2.05 -2.25 0.29", "O 118 (Ga2Zn) 2.89 5.14 6.18 5.81 6.34 0.30", "O 162 (InGaZn2) 3.00 -3.15 -2.75 -2.61 -2.84 0.69", "O 82 (InGa2Zn) 3.01 2.98 2.94 2.76 3.11 0.75", "Zn 66 (4 O) 3.18 41.1 -14.2 -14.3 -14.5 0.98", "Ga 31 (4 O) 3.36 -15.3 -21.6 -21.7 -22.4 0.85", "Zn 61 (4 O) 3.39 19.5 19.4 19.7 19.7 0.91", "Zn 65 (4 O) 3.56 -17.2 -19.0 -19.1 -19.7 0.85", "Ga 46 (4 O) 3.70 24.6 16.7 16.8 17.2 0.36", "O 134 (In2Ga) 3.74 5.39 5.32 4.97 5.52 0.48", "O 72 (In2Ga) 3.99 4.19 3.88 3.55 4.06 0.45"]}, "run_times": ["r²SCAN ground state, with core levels and field gradients, in VASP, 2 runs (168 to 169 atoms): 653 to 832 s each on 16 vCPUs (AMD EPYC, Intel Xeon).", "LAK ground state, with core levels and field gradients, in VASP (169 atoms): 910 s on 16 vCPUs (AMD EPYC).", "HSE06 ground state, with core levels and field gradients, in VASP (169 atoms): 3,349 s on 16 vCPUs (AMD EPYC)."]}